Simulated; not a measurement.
{"material": "amorphous SiO₂/largely crystalline HfO₂ with an oxide layer of 75% In and 25% Lu", "family": "dipole layers between amorphous silica and largely crystalline hafnia", "design": {"dopant": "In", "codopant": "Lu", "share": 25}, "added_cations_1e14_per_cm2": {"In": 5.44, "Lu": 1.81}, "method": "Learned potentials made this structure. NEP89 quenched the two films, and PET-MAD relaxed them, and then, with every mass set to 25 u, melted the middle of the stack at 5000 K, held it at 3200 K for 4.5 ps, cooled it to 1400 K in 9 ps and then to 100 K, and relaxed it. r²SCAN at 500 eV (PAW, Γ point, dipole correction) then relaxed it for up to 12 steps, towards 0.12 eV/Å. Atoms tagged 0 stayed where the potentials put them, and those tagged 2 moved as one body. The undoped stacks' and crystalline oxides' values were calculated beforehand in the DFT code, with the same PAW files. A threshold shift is the vacuum step of a blank, which is the same stack with a layer of HfO₂, less this stack's.", "check_against_measurements": "This method missed its check: for six elements, differences between mean shifts were 0.32 V off, where 0.25 was allowed and predicting no change gives 0.44. That supports a large change's direction, and not its size. The other quantities are unchecked. No measured shift was compared for In. No measured shift was compared for Lu.", "limits": "There is no silicon channel, gate metal or fixed charge, and the layer was put at the interface by hand. The potentials have no explicit long-range electrostatics. PET-MAD's energies favour large dipoles more than r²SCAN's do, so it probably exaggerates differences between layers. The slab's free faces can set its gap. The melt's height is fixed by an assumed volume for each oxide, which the added thickness mostly repeats.", "note": "This is one small glass. Its step scatters from glass to glass by 0.6 to 1.2 V, depending on the layer, so only the mean of many is a prediction. A state's shares are as the DFT code divides it among the atoms, and another division would give other shares.", "zero_of_the_shifts": "The blank only adds HfO₂ to HfO₂, which should shift nothing, yet its vacuum step lies 0.26 ± 0.05 V from that of the stack with no layer, for an unknown cause. So the zero of these shifts is unsure by about that much, and those from the blank were mostly more negative than the measured ones. This layer's mean shift is negative from the blank and positive from the stack with no layer, so the calculation doesn't show which way it moves a threshold.", "threshold_shift_of_all_cells_V": {"mean": -0.205, "standard_error": 0.072, "cells": 127, "mean_from_the_stack_with_no_layer": 0.057}, "r2SCAN": {"vacuum_step_hafnia_less_silica_eV": -0.764, "slab_gap_eV": 3.196, "highest_filled_state_shares": {"O": 0.94, "Si": 0.01, "Hf": 0.04, "In": 0.0, "Lu": 0.0}, "lowest_empty_state_shares": {"O": 0.55, "Si": 0.08, "Hf": 0.01, "In": 0.36, "Lu": 0.0}, "threshold_shift_V": -0.512, "largest_force_left_eV_per_angstrom": 0.107, "dopants": {"In": {"effective_coordination_number": 4.63, "oxygen_bond_angstrom": 2.107, "share_of_its_oxygens_on_Si": 0.5, "share_of_its_oxygens_on_Hf": 0.62}, "Lu": {"effective_coordination_number": 4.36, "oxygen_bond_angstrom": 2.199, "share_of_its_oxygens_on_Si": 0.56, "share_of_its_oxygens_on_Hf": 0.56}}, "Si_O_Si_bridges": 38, "oxygens_on_one_Si": 21, "O_O_bonds": 0}, "structure_from_the_learned_potentials": {"cell_angstrom": [10.5, 10.5, 29.0], "elements": "O O O O O O Si O Si Si Si O O O O O Si Si Si O O O O O O Si Si Si O O O Si O O O O Si O O O O Si O O O O Si Si O O Si Si O O Si O O O O O Si Si Si Si O O O Si O O O Si O O Hf O O Hf Hf Hf O O O Hf O O O O Hf O O O Hf O O Hf O O O O Hf O Hf O O Hf O O O O O O Hf Hf Hf O Hf Hf O O O Hf Hf O Hf O O O Hf O Hf O O O O O O O O Hf Hf O O Hf O In In In O O In O O O O O Lu O In In O O O Lu", "tags": "01000110010010111010110110011101111010000110111101110000110000011010101022221112112112212212212122211122122221112211111112221112121121212122221111111111111111111111", "positions_angstrom": [[2.609, 7.785, 8.198], [6.988, 2.37, 13.057], [5.663, 5.964, 8.414], [4.306, 8.141, 6.249], [8.296, 1.01, 6.086], [7.434, 0.519, 14.975], [8.27, 9.781, 11.031], [8.242, 5.737, 7.409], [5.286, 4.387, 8.348], [0.012, 4.472, 14.61], [10.488, 8.053, 6.363], [6.395, 3.799, 7.339], [3.711, 5.066, 11.973], [2.153, 3.563, 5.629], [5.0, 3.901, 9.881], [1.378, 10.068, 9.102], [3.991, 6.628, 12.519], [8.825, 5.439, 5.923], [1.329, 8.47, 8.913], [3.838, 4.085, 7.686], [4.971, 0.804, 10.332], [0.872, 7.908, 10.402], [0.274, 1.742, 5.919], [7.63, 10.426, 12.361], [2.382, 9.108, 15.235], [6.728, 1.001, 6.416], [0.624, 3.317, 6.163], [3.323, 7.644, 15.354], [7.165, 5.051, 12.928], [9.679, 0.023, 10.624], [6.477, 1.127, 8.044], [5.859, 0.143, 9.208], [9.445, 3.304, 14.443], [7.175, 9.886, 9.837], [3.33, 2.675, 11.663], [6.797, 8.0, 7.433], [0.818, 3.719, 9.349], [1.538, 8.068, 5.845], [9.853, 0.628, 8.114], [2.889, 5.972, 6.174], [6.051, 10.086, 5.992], [1.475, 8.423, 11.964], [0.672, 2.135, 9.83], [4.785, 4.361, 5.269], [2.306, 4.211, 9.814], [10.277, 4.746, 10.016], [3.614, 3.968, 10.729], [0.157, 0.638, 9.49], [9.567, 6.902, 5.625], [7.692, 6.612, 9.722], [9.778, 7.583, 14.228], [6.622, 3.807, 13.745], [9.976, 4.324, 5.594], [4.895, 9.647, 8.314], [7.15, 6.618, 8.226], [6.222, 2.207, 5.432], [1.233, 8.362, 17.909], [0.292, 8.07, 13.006], [7.487, 4.775, 5.16], [0.604, 3.731, 7.718], [3.409, 4.463, 6.152], [5.507, 8.925, 6.995], [6.265, 3.812, 5.718], [6.826, 0.804, 13.474], [2.014, 9.911, 11.872], [0.049, 7.833, 8.015], [9.883, 5.97, 14.404], [2.859, 7.511, 6.614], [1.265, 4.272, 13.605], [9.984, 9.557, 6.014], [8.643, 8.21, 11.332], [9.77, 0.587, 6.507], [9.02, 3.581, 21.826], [2.027, 8.832, 21.833], [7.27, 10.246, 22.311], [3.77, 1.186, 23.84], [0.514, 2.996, 18.578], [3.78, 0.158, 15.124], [0.717, 6.426, 17.066], [5.522, 2.333, 23.414], [3.818, 10.179, 20.03], [3.038, 2.69, 18.49], [3.776, 8.877, 23.791], [1.571, 2.531, 16.912], [8.76, 1.739, 19.438], [2.023, 6.11, 22.023], [7.273, 6.437, 23.835], [7.364, 4.618, 20.054], [7.272, 4.996, 22.31], [2.023, 3.582, 21.829], [10.231, 8.241, 15.639], [5.525, 3.579, 21.827], [3.772, 10.245, 22.314], [5.806, 1.921, 19.11], [9.022, 8.83, 21.829], [4.115, 6.229, 18.414], [0.274, 6.436, 23.838], [5.521, 0.858, 22.026], [7.273, 1.187, 23.836], [4.933, 1.327, 16.293], [0.637, 9.791, 16.558], [3.949, 6.68, 14.125], [9.021, 2.334, 23.411], [3.774, 3.628, 23.785], [3.721, 7.646, 19.716], [2.025, 7.581, 23.415], [2.023, 0.86, 22.025], [0.272, 1.188, 23.838], [3.774, 6.435, 23.836], [5.423, 4.633, 17.842], [4.776, 8.885, 15.12], [3.879, 4.756, 20.141], [0.272, 10.247, 22.314], [3.773, 4.996, 22.309], [7.523, 5.843, 17.792], [8.226, 7.992, 13.998], [5.625, 3.666, 19.71], [3.006, 3.399, 13.636], [0.211, 4.81, 20.259], [2.994, 3.371, 15.719], [9.313, 9.94, 17.575], [5.523, 7.582, 23.411], [2.022, 2.333, 23.413], [0.272, 8.878, 23.789], [5.554, 8.759, 19.655], [9.404, 6.328, 18.018], [7.232, 9.814, 20.186], [9.022, 0.857, 22.023], [1.96, 3.986, 19.666], [5.521, 8.83, 21.826], [9.027, 10.347, 19.448], [6.112, 6.928, 18.989], [5.523, 6.108, 22.021], [0.37, 10.109, 20.17], [7.27, 8.879, 23.786], [2.826, 1.388, 13.835], [7.272, 3.63, 23.787], [5.626, 9.596, 17.864], [0.27, 3.629, 23.784], [0.272, 4.997, 22.311], [9.023, 7.582, 23.414], [9.023, 6.109, 22.023], [7.102, 6.988, 16.355], [9.18, 3.619, 19.465], [5.292, 7.293, 11.883], [2.065, 8.939, 19.712], [5.051, 3.401, 16.171], [4.272, 0.838, 18.279], [2.438, 0.529, 16.953], [4.969, 3.806, 13.986], [3.7, 0.599, 11.878], [5.216, 0.42, 13.439], [8.29, 3.834, 17.66], [0.508, 4.402, 16.209], [2.115, 5.544, 18.32], [6.968, 3.671, 15.365], [6.682, 8.989, 16.018], [4.025, 7.206, 16.788], [9.644, 6.649, 10.098], [7.189, 7.041, 12.472], [1.942, 6.71, 15.587], [0.128, 1.304, 16.184], [2.675, 7.388, 12.012], [8.586, 2.293, 15.988]]}, "structure_after_r2SCAN": {"cell_angstrom": [10.5, 10.5, 29.0], "elements": "O O O O O O Si O Si Si Si O O O O O Si Si Si O O O O O O Si Si Si O O O Si O O O O Si O O O O Si O O O O Si Si O O Si Si O O Si O O O O O Si Si Si Si O O O Si O O O Si O O Hf O O Hf Hf Hf O O O Hf O O O O Hf O O O Hf O O Hf O O O O Hf O Hf O O Hf O O O O O O Hf Hf Hf O Hf Hf O O O Hf Hf O Hf O O O Hf O Hf O O O O O O O O Hf Hf O O Hf O In In In O O In O O O O O Lu O In In O O O Lu", "tags": "01000110010010111010110110011101111010000110111101110000110000011010101022221112112112212212212122211122122221112211111112221112121121212122221111111111111111111111", "positions_angstrom": [[2.609, 7.785, 8.198], [7.441, 2.307, 13.032], [5.663, 5.964, 8.414], [4.306, 8.141, 6.249], [8.296, 1.01, 6.086], [7.891, 0.449, 14.929], [8.391, 9.705, 10.967], [8.242, 5.737, 7.409], [5.286, 4.387, 8.348], [0.512, 4.483, 14.736], [10.488, 8.053, 6.363], [6.395, 3.799, 7.339], [3.939, 4.988, 11.973], [2.153, 3.563, 5.629], [5.059, 3.834, 9.854], [1.421, 10.069, 9.041], [4.234, 6.566, 12.455], [8.825, 5.439, 5.923], [1.347, 8.473, 8.903], [3.838, 4.085, 7.686], [5.098, 0.729, 10.388], [0.999, 7.87, 10.383], [0.274, 1.742, 5.919], [7.828, 10.308, 12.334], [2.904, 9.026, 15.237], [6.728, 1.001, 6.416], [0.624, 3.317, 6.163], [3.779, 7.555, 15.365], [7.628, 4.997, 12.924], [9.78, -0.024, 10.587], [6.477, 1.127, 8.044], [5.928, 0.097, 9.208], [9.96, 3.312, 14.504], [7.275, 9.833, 9.786], [3.473, 2.609, 11.691], [6.797, 8.0, 7.433], [0.88, 3.696, 9.347], [1.538, 8.068, 5.845], [9.853, 0.628, 8.114], [2.889, 5.972, 6.174], [6.051, 10.086, 5.992], [1.699, 8.321, 11.909], [0.73, 2.116, 9.806], [4.785, 4.361, 5.269], [2.375, 4.149, 9.853], [10.359, 4.733, 10.018], [3.7, 3.897, 10.742], [0.212, 0.632, 9.454], [9.567, 6.902, 5.625], [7.744, 6.618, 9.694], [10.122, 7.544, 14.258], [7.072, 3.742, 13.726], [9.976, 4.324, 5.594], [4.895, 9.647, 8.314], [7.15, 6.618, 8.226], [6.222, 2.207, 5.432], [1.838, 8.23, 17.936], [0.542, 7.877, 12.931], [7.487, 4.775, 5.16], [0.604, 3.731, 7.718], [3.409, 4.463, 6.152], [5.507, 8.925, 6.995], [6.265, 3.812, 5.718], [7.195, 0.758, 13.476], [2.211, 9.823, 11.861], [0.049, 7.833, 8.015], [10.327, 5.975, 14.649], [2.859, 7.511, 6.614], [1.757, 4.327, 13.713], [9.984, 9.557, 6.014], [8.799, 8.153, 11.295], [9.77, 0.587, 6.507], [9.813, 3.454, 21.839], [2.82, 8.706, 21.846], [8.063, 10.119, 22.324], [4.563, 1.06, 23.853], [1.24, 2.866, 18.635], [4.303, 0.072, 15.155], [1.419, 6.224, 17.271], [6.315, 2.206, 23.427], [4.579, 10.069, 20.053], [3.741, 2.547, 18.452], [4.569, 8.751, 23.804], [2.155, 2.393, 16.928], [9.476, 1.698, 19.511], [2.816, 5.984, 22.036], [8.066, 6.31, 23.848], [8.125, 4.542, 20.066], [8.065, 4.869, 22.323], [2.816, 3.456, 21.842], [10.584, 8.507, 15.46], [6.318, 3.452, 21.84], [4.564, 10.118, 22.328], [6.502, 1.816, 19.113], [9.815, 8.703, 21.842], [4.845, 6.134, 18.401], [1.066, 6.31, 23.85], [6.314, 0.732, 22.038], [8.065, 1.061, 23.849], [5.483, 1.241, 16.295], [1.181, 9.694, 16.577], [4.263, 6.633, 14.06], [9.814, 2.207, 23.424], [4.566, 3.501, 23.798], [4.441, 7.556, 19.681], [2.817, 7.455, 23.428], [2.816, 0.733, 22.038], [1.064, 1.061, 23.851], [4.567, 6.308, 23.849], [6.134, 4.529, 17.855], [5.31, 8.785, 15.126], [4.65, 4.626, 20.149], [1.065, 10.12, 22.327], [4.566, 4.869, 22.322], [8.186, 5.707, 17.813], [8.539, 7.881, 14.025], [6.399, 3.558, 19.726], [3.449, 3.368, 13.676], [1.009, 4.697, 20.268], [3.534, 3.33, 15.749], [9.983, 9.852, 17.715], [6.316, 7.456, 23.424], [2.815, 2.206, 23.426], [1.064, 8.752, 23.802], [6.298, 8.665, 19.664], [10.079, 6.128, 18.121], [7.974, 9.715, 20.203], [9.815, 0.73, 22.036], [2.74, 3.812, 19.705], [6.314, 8.704, 21.839], [9.774, 10.308, 19.561], [6.818, 6.825, 19.008], [6.316, 5.981, 22.034], [1.158, 10.055, 20.196], [8.063, 8.752, 23.799], [3.226, 1.326, 13.927], [8.065, 3.503, 23.8], [6.294, 9.475, 17.858], [1.062, 3.503, 23.797], [1.065, 4.871, 22.324], [9.816, 7.456, 23.427], [9.816, 5.982, 22.036], [7.751, 6.881, 16.412], [9.927, 3.562, 19.463], [5.559, 7.193, 11.828], [2.796, 8.848, 19.698], [5.567, 3.315, 16.204], [4.964, 0.728, 18.291], [3.012, 0.416, 16.977], [5.425, 3.76, 13.933], [3.879, 0.542, 11.973], [5.578, 0.428, 13.468], [8.936, 3.692, 17.658], [1.079, 4.302, 16.299], [2.882, 5.371, 18.36], [7.444, 3.571, 15.34], [7.271, 8.854, 15.938], [4.566, 7.012, 16.727], [9.706, 6.615, 10.066], [7.422, 6.985, 12.53], [2.347, 6.702, 15.652], [0.672, 1.224, 16.214], [2.933, 7.316, 11.898], [9.109, 2.204, 15.977]]}, "run_times": ["melt and quench of 2 cells with the learned potential PET-MAD, 64 runs (164 atoms): 2,206 to 5,253 s each on 4 vCPUs (AMD EPYC, Intel Xeon).", "r²SCAN relaxation, 128 runs (164 atoms): 121 to 874 s each on 16 vCPUs (AMD EPYC, Intel Xeon).", "HSE06 single point, 4 runs (164 atoms): 380 to 559 s each on 16 vCPUs (AMD EPYC)."]}